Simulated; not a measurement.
{"formula": "MnPS3", "space_group": "P-31m", "property": "magnetic ordering temperature, exchange couplings and magnons", "method": {"name": "r²SCAN linear response, with a classical Monte Carlo", "program": "The DFT code and UppASD 6.0.2"}, "notes": ["The spins are turned slightly, with all the electrons free to relax, and the energy is mapped on E = −Σ J e·e over pairs of unit vectors, so a positive J favours parallel spins.", "The magnons are from linear spin-wave theory without anisotropy.", "The Curie–Weiss temperature is much rougher than an ordering temperature, and can have the wrong sign where couplings compete.", "A coupling's neighbours are the number of such pairs that an atom of its first site has, on average.", "With the same couplings, quantum spins S would have mean-field and Curie–Weiss temperatures (S + 1)/S times as large as these classical ones.", "The remaining notes are on the crystal's structure and ground state.", "Without a U, the gap in r²SCAN+rVV10 of a compound with moments on an open d shell can be several times too narrow.", "r²SCAN+rVV10 can choose the wrong magnetic order, or give one to a crystal that really has none."], "caution": "Some of these results are doubtful; see the notes after them.", "values": {"neel_temperature_K": 115, "mean_field_temperature_K": 196, "curie_weiss_temperature_K": -238, "model_keeps_the_order": true, "magnon_bandwidth_meV": 20, "fastest_magnon_speed_km_per_s": 11, "slowest_magnon_speed_km_per_s": 2.1, "mean_spins_with_what_they_induce_μB": {"Mn": 4.94}, "chief_couplings": [{"pair": "Mn–Mn", "distance_Å": 3.48, "neighbours": 3, "spins": "opposed", "J_meV": -12.3}, {"pair": "Mn–Mn", "distance_Å": 6.03, "neighbours": 6, "spins": "parallel", "J_meV": -0.7}, {"pair": "Mn–Mn", "distance_Å": 6.96, "neighbours": 3, "spins": "opposed", "J_meV": -6.0}, {"pair": "Mn–Mn", "distance_Å": 8.87, "neighbours": 6, "spins": "opposed", "J_meV": -0.22}, {"pair": "Mn–Mn", "distance_Å": 8.87, "neighbours": 6, "spins": "opposed", "J_meV": 0.01}]}, "measured": ["Measured on MnPS3 (C2/m): Curie-Weiss temperature -217 K.", "Measured on MnPS3 (C2/m): Néel temperature 78 K.", "Measured on MnPS3 (C2/m): Néel temperature 78 K (roughly, from the magnetic susceptibility, on a single crystal).", "Measured on MnPS3 (C2/m): highest magnon energy 11.55 meV (at 1.8 K, by inelastic neutron scattering, on a single crystal)."], "structure": {"cell": {"a": 6.029, "c": 6.502}, "sites": [["Mn", "2c", "1/3", "2/3", 0], ["P", "2e", 0, 0, 0.169], ["S", "6k", 0.3257, 0, 0.2486]], "relaxed_in": "r²SCAN+rVV10", "starting_structure": "a calculated one from the Open Quantum Materials Database"}, "ground_state": {"method": "r²SCAN+rVV10", "program": "dft", "energy_above_hull_meV_per_atom": 0, "magnetic_order": "antiferromagnetic"}, "notes_on_the_results": {"notes": ["In this calculation it is an insulator.", "All of one atom's couplings add up to: Mn +50.7 meV. In such a sum each counts as positive where it favours this order. The model fades them out between 7 and 14 Å, and each sum is of the faded ones, though the chief couplings are given whole. In the model, parallel spins lie 56 meV per spin above this order, with the structure held.", "In the model this order is stable against every small turn, so no spiral, canting or other order lies lower.", "In one direction its order has next to no stiffness, since its layers or chains are hardly coupled or since couplings cancel, and a lone layer or chain of such spins never quite orders. So the Monte Carlo's figure is only an estimate: the temperature at which the order spreads across the finite sample that was simulated, or across one of its layers. Whether and where the real crystal orders would depend on its anisotropy and on quantum fluctuations, which are left out.", "The response is on a k-mesh of 75 points, with a smearing of 0.05 eV.", "For Cr, Mn, Fe and Ni, r²SCAN's couplings are usually too strong (judging by Alaei et al., arXiv:2504.15764). Classical spins order too low, which partly hides that in the temperature."]}, "run_times": {"this_property": ["r²SCAN single point (20 atoms, 48 k-points, spin-polarised, light settings): 12 s on 4 vCPUs (AMD EPYC).", "r²SCAN single point with exchange couplings (20 atoms, 75 k-points, spin-polarised): 4.5 min on 16 vCPUs (Intel Xeon).", "UppASD, classical Heisenberg Monte Carlo temperature scan with the model's ground state and spin waves (4 spins and 218 couplings per cell, supercells of some thousands of spins): 3.2 min on 2 vCPUs (AMD EPYC).", "Together these used 79 vCPU-minutes."]}}